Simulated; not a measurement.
{"formula": "CrRuP", "space_group": "Pnma", "property": "band gap", "method": {"name": "HSE06, without phonons or spin–orbit coupling", "program": "dft", "known_error": "In our tests on 44 magnetic insulators of 3d metals, HSE06 missed the measured gap, mostly an edge of absorption, by 0.7 eV on average, and was usually too wide."}, "notes": ["HSE06's band edges were sought on its k-mesh, at points where the ground state's bands lie at or near their edges, and where its own levels pointed to a narrower gap. So a place that symmetry doesn't fix is usually taken from those bands, and is only rough.", "HSE06 can open a false gap in a magnetic chalcogenide, pnictide or intermetallic compound of V, Cr, Fe, Co or Ni that is really a metal, or make a real gap far too wide: in one of our tests three times the measured one.", "Coordinates of k are in the reciprocal axes of the conventional cell.", "The remaining notes are on the crystal's structure and ground state.", "r²SCAN can choose the wrong magnetic order, or give one to a crystal that really has none."], "caution": "The crystal's structure or ground state is in some doubt; see the notes after the results.", "values": {"band_gap_eV": 0.31, "gap_type": "indirect", "valence_top_at": "Γ", "conduction_bottom_at": "near k = (0, 0.23, 0)", "least_direct_gap_eV": 0.5, "least_direct_gap_at": "near k = (0, 0.03, 0)"}, "structure": {"cell": {"a": 6.165, "b": 3.771, "c": 6.89}, "sites": [["Cr", "4c", 0.0265, 0.25, 0.1734], ["Ru", "4c", 0.1484, 0.25, 0.5644], ["P", "4c", 0.2725, 0.25, 0.8775]], "relaxed_in": "r²SCAN", "starting_structure": "a calculated one, made by putting other elements into a structure from the Materials Project or the Crystallography Open Database and relaxing it with the learned potential PET-OMat"}, "ground_state": {"method": "r²SCAN", "program": "dft", "energy_above_hull_meV_per_atom": 0, "band_gap_eV": 0.12, "magnetic_order": "antiferromagnetic"}, "notes_on_the_results": {"notes": ["The remaining notes are on the crystal's structure and ground state.", "Calculated moments can open a gap as narrow as this crystal's in one that is really a metal, as r²SCAN's do in TaSe₂, though a real gap may also be wider."]}, "run_times": {"this_property": ["HSE06 single point with band energies, 3 runs (12 atoms, 54 k-points, spin-polarised): from 46 s (bands at 7 k-points) to 86 s (bands at 9 k-points) on 16 vCPUs (AMD EPYC), summing to 3.1 min.", "HSE06 single point (12 atoms, 54 k-points, spin-polarised): 76 s on 16 vCPUs (AMD EPYC).", "Together these used 70 vCPU-minutes."]}}